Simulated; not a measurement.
{"material": "amorphous Ta₀.₆Dy₀.₄O₂.₁ on GaN", "family": "amorphous insulators on GaN and silicon carbide", "design": {"channel": "GaN", "host": "Ta", "guest": "Dy", "share": 0.4, "nitrogen": 0}, "what": "one periodic stack of amorphous Ta₀.₆Dy₀.₄O₂.₁ and GaN(0001), with two interfaces", "formula": "Dy13Ga120Ta19H18N120O76", "method": "Quenched from the melt with the learned potential PET-MAD, and partly relaxed in r²SCAN (our DFT code) with the channel's inner planes held. The barriers use this stack's line-up, HSE06 edges for the channel, and dielectric-dependent PBE0 edges for the vibrating glass. The channel is two mirrored halves, whose backs are capped with hydrogen and face each other across a gap.", "check_against_measurements": {"summary": "Barriers for holes were compared with 18 photoemission values from three groups, mostly of simple oxides on GaN. A change of insulator within one group's values was 0.63 eV off, against 1.03 eV for predicting no change, but among the metal oxides alone it was hardly better than predicting no change. Barriers for electrons failed the same check (1.6 eV off, no better than no change), and oxynitrides, the interface's own dipole and the other properties are unchecked.", "properties": {"barrier for holes": {"bar": "missed, with an error in a change of 0.63 eV, where 0.5 was allowed and predicting no change gives 1.03", "least_change_taken_as_resolved": "0.65 eV"}}, "failed": {"barrier for electrons": "an error in a change of 1.63 eV, against a bar of 0.50 and 1.60 for predicting no change"}}, "known_limit": "Against 12 measured cases on GaN and SiC, ten of this method's conduction edges were within about 0.8 eV, as often high as low. MgO's was about 3 eV too low, and that of an oxide of Al and Ti 1.5 eV too high. So a change in the barrier for electrons between insulators was no better than predicting none. Where our DFT code holds a lanthanide's 4f shell in the core, it uses pslibrary's PAW files with an added f projector. That projector was set by agreement with VASP, so a repeat in VASP isn't wholly independent.", "caveats": ["The learned potential treated Dy as Y. DFT has Dy with its 4f shell in the core, so the edges leave out any 4f levels.", "By our own rule, a cell is partly crystallised if its cations' strongest Bragg peak is over half a perfect crystal's. Glassy ones have 0.15 to 0.4 of it, and some lie between.", "The hybrid's gaps of these glasses can miss those of real films by about 2 eV either way. Silica's is 9.9 eV against a measured 8.9 (Afanas'ev and Stesmans, 2000), and MgO's barriers on GaN are 2.3 eV for holes and 0.1 for electrons, against a measured 1.2 and 2.8 (Supardan and colleagues, 2019)."], "against_photoemission": "This very pair wasn't compared. In the check's Ta₂O₅ on GaN, the insulator's conduction edge over the channel's valence edge is 0.78 eV above one group's measured value, and the barrier for holes is 0.44 eV above one group's measured value. This design may miss by another amount.", "quench_ps": 13.8, "partly_crystallised": false, "strongest_bragg_peak_of_the_cations": 0.2, "barriers_ev": {"electrons": 1.709, "holes": 1.092}, "r2scan_gap_at_one_k_point_ev": 2.164, "largest_force_left_ev_angstrom": 0.095, "structure_from_learned_potential": {"lattice_angstrom": [[9.567, 5.524, 0.0], [-9.567, 5.524, 0.0], [0.0, 0.0, 45.156]], "sites_fractional": [["Ga", 0.9968, 0.5024, 0.6198], ["Ga", 0.1669, 0.8393, 0.62], ["Ga", 0.9954, 0.9995, 0.6198], ["Ga", 0.1574, 0.3286, 0.6226], ["Ga", 0.331, 0.668, 0.6214], ["Ga", 0.3274, 0.1717, 0.6203], ["Ga", 0.496, 0.5007, 0.6229], ["Ga", 0.6597, 0.8304, 0.621], ["Ga", 0.4951, 0.0024, 0.6232], ["Ga", 0.6693, 0.3371, 0.62], ["Ga", 0.8276, 0.6673, 0.6199], ["Ga", 0.83, 0.1642, 0.6231], ["N", 0.1654, 0.6689, 0.6071], ["N", 0.3306, 0.006, 0.6067], ["N", 0.1605, 0.1671, 0.606], ["N", 0.3265, 0.4977, 0.6083], ["N", 0.4946, 0.8355, 0.6074], ["N", 0.5004, 0.3371, 0.6074], ["N", 0.6599, 0.6645, 0.6066], ["N", 0.8261, 0.9967, 0.6071], ["N", 0.6664, 0.1673, 0.6078], ["N", 0.8328, 0.5028, 0.6058], ["N", 0.9969, 0.8329, 0.607], ["N", 0.995, 0.3338, 0.6079], ["Ga", 0.167, 0.6669, 0.5638], ["Ga", 0.3338, 0.0012, 0.5639], ["Ga", 0.1662, 0.167, 0.5634], ["Ga", 0.3324, 0.4994, 0.5646], ["Ga", 0.4992, 0.834, 0.5642], ["Ga", 0.5003, 0.3344, 0.5641], ["Ga", 0.6652, 0.666, 0.5638], ["Ga", 0.8319, 0.9996, 0.564], ["Ga", 0.6669, 0.1662, 0.5645], ["Ga", 0.8333, 0.5002, 0.5632], ["Ga", 0.9998, 0.8333, 0.5637], ["Ga", 0.9993, 0.3328, 0.5643], ["N", 0.0, 0.5, 0.5497], ["N", 0.1667, 0.8333, 0.5497], ["N", 0.0, 0.0, 0.5497], ["N", 0.1667, 0.3333, 0.5497], ["N", 0.3333, 0.6667, 0.5497], ["N", 0.3333, 0.1667, 0.5497], ["N", 0.5, 0.5, 0.5497], ["N", 0.6667, 0.8333, 0.5497], ["N", 0.5, 0.0, 0.5497], ["N", 0.6667, 0.3333, 0.5497], ["N", 0.8333, 0.6667, 0.5497], ["N", 0.8333, 0.1667, 0.5497], ["Ga", 0.0, 0.5, 0.5063], ["Ga", 0.1667, 0.8333, 0.5063], ["Ga", 0.0, 0.0, 0.5063], ["Ga", 0.1667, 0.3333, 0.5063], ["Ga", 0.3333, 0.6667, 0.5063], ["Ga", 0.3333, 0.1667, 0.5063], ["Ga", 0.5, 0.5, 0.5063], ["Ga", 0.6667, 0.8333, 0.5063], ["Ga", 0.5, 0.0, 0.5063], ["Ga", 0.6667, 0.3333, 0.5063], ["Ga", 0.8333, 0.6667, 0.5063], ["Ga", 0.8333, 0.1667, 0.5063], ["N", 0.1667, 0.6667, 0.4921], ["N", 0.3333, 1.0, 0.4921], ["N", 0.1667, 0.1667, 0.4921], ["N", 0.3333, 0.5, 0.4921], ["N", 0.5, 0.8333, 0.4921], ["N", 0.5, 0.3333, 0.4921], ["N", 0.6667, 0.6667, 0.4921], ["N", 0.8333, 1.0, 0.4921], ["N", 0.6667, 0.1667, 0.4921], ["N", 0.8333, 0.5, 0.4921], ["N", 0.0, 0.8333, 0.4921], ["N", 1.0, 0.3333, 0.4921], ["Ga", 0.1667, 0.6667, 0.4488], ["Ga", 0.3333, 1.0, 0.4488], ["Ga", 0.1667, 0.1667, 0.4488], ["Ga", 0.3333, 0.5, 0.4488], ["Ga", 0.5, 0.8333, 0.4488], ["Ga", 0.5, 0.3333, 0.4488], ["Ga", 0.6667, 0.6667, 0.4488], ["Ga", 0.8333, 1.0, 0.4488], ["Ga", 0.6667, 0.1667, 0.4488], ["Ga", 0.8333, 0.5, 0.4488], ["Ga", 0.0, 0.8333, 0.4488], ["Ga", 1.0, 0.3333, 0.4488], ["N", 0.0, 0.5, 0.4346], ["N", 0.1667, 0.8333, 0.4346], ["N", 0.0, 0.0, 0.4346], ["N", 0.1667, 0.3333, 0.4346], ["N", 0.3333, 0.6667, 0.4346], ["N", 0.3333, 0.1667, 0.4346], ["N", 0.5, 0.5, 0.4346], ["N", 0.6667, 0.8333, 0.4346], ["N", 0.5, 0.0, 0.4346], ["N", 0.6667, 0.3333, 0.4346], ["N", 0.8333, 0.6667, 0.4346], ["N", 0.8333, 0.1667, 0.4346], ["Ga", 0.0, 0.5, 0.3913], ["Ga", 0.1667, 0.8333, 0.3913], ["Ga", 0.0, 0.0, 0.3913], ["Ga", 0.1667, 0.3333, 0.3913], ["Ga", 0.3333, 0.6667, 0.3913], ["Ga", 0.3333, 0.1667, 0.3913], ["Ga", 0.5, 0.5, 0.3913], ["Ga", 0.6667, 0.8333, 0.3913], ["Ga", 0.5, 0.0, 0.3913], ["Ga", 0.6667, 0.3333, 0.3913], ["Ga", 0.8333, 0.6667, 0.3913], ["Ga", 0.8333, 0.1667, 0.3913], ["N", 0.1667, 0.6667, 0.3771], ["N", 0.3333, 1.0, 0.3771], ["N", 0.1667, 0.1667, 0.3771], ["N", 0.3333, 0.5, 0.3771], ["N", 0.5, 0.8333, 0.3771], ["N", 0.5, 0.3333, 0.3771], ["N", 0.6667, 0.6667, 0.3771], ["N", 0.8333, 1.0, 0.3771], ["N", 0.6667, 0.1667, 0.3771], ["N", 0.8333, 0.5, 0.3771], ["N", 0.0, 0.8333, 0.3771], ["N", 1.0, 0.3333, 0.3771], ["H", 0.3333, 1.0, 0.3545], ["H", 0.1667, 0.1667, 0.3545], ["H", 0.3333, 0.5, 0.3545], ["H", 0.5, 0.8333, 0.3545], ["H", 0.6667, 0.6667, 0.3545], ["H", 0.6667, 0.1667, 0.3545], ["H", 0.8333, 0.5, 0.3545], ["H", 0.0, 0.8333, 0.3545], ["H", 1.0, 0.3333, 0.3545], ["Ga", 0.0022, 0.5011, 0.9996], ["Ga", 0.1696, 0.8343, 0.0018], ["Ga", 0.0081, 0.9988, 0.9996], ["Ga", 0.1718, 0.335, 0.0008], ["Ga", 0.3383, 0.6629, 0.0025], ["Ga", 0.3363, 0.1681, 0.9974], ["Ga", 0.5024, 0.4978, 1.0], ["Ga", 0.6687, 0.8327, 0.0072], ["Ga", 0.4991, 0.0008, 0.998], ["Ga", 0.6699, 0.3332, 0.0], ["Ga", 0.844, 0.6742, 0.9996], ["Ga", 0.8359, 0.1659, 0.0018], ["N", 0.1702, 0.665, 0.0141], ["N", 0.3358, 0.0018, 0.0142], ["N", 0.1699, 0.1676, 0.0139], ["N", 0.3381, 0.4978, 0.0158], ["N", 0.5031, 0.8362, 0.0145], ["N", 0.5042, 0.3337, 0.0139], ["N", 0.6708, 0.6663, 0.014], ["N", 0.8387, 0.999, 0.0137], ["N", 0.6673, 0.1636, 0.0142], ["N", 0.836, 0.5032, 0.0137], ["N", 0.005, 0.8356, 0.016], ["N", 0.0034, 0.3344, 0.0143], ["Ga", 0.1663, 0.6662, 0.0576], ["Ga", 0.3339, 0.0012, 0.0571], ["Ga", 0.168, 0.1669, 0.057], ["Ga", 0.3339, 0.499, 0.0582], ["Ga", 0.4991, 0.8346, 0.0583], ["Ga", 0.5, 0.3326, 0.057], ["Ga", 0.6671, 0.6645, 0.0581], ["Ga", 0.8361, 0.0015, 0.0582], ["Ga", 0.6659, 0.166, 0.0573], ["Ga", 0.8336, 0.5002, 0.0571], ["Ga", 0.0006, 0.8337, 0.0582], ["Ga", 0.0013, 0.3344, 0.0575], ["N", 0.0, 0.5, 0.0717], ["N", 0.1667, 0.8333, 0.0717], ["N", 0.0, 0.0, 0.0717], ["N", 0.1667, 0.3333, 0.0717], ["N", 0.3333, 0.6667, 0.0717], ["N", 0.3333, 0.1667, 0.0717], ["N", 0.5, 0.5, 0.0717], ["N", 0.6667, 0.8333, 0.0717], ["N", 0.5, 0.0, 0.0717], ["N", 0.6667, 0.3333, 0.0717], ["N", 0.8333, 0.6667, 0.0717], ["N", 0.8333, 0.1667, 0.0717], ["Ga", 0.0, 0.5, 0.115], ["Ga", 0.1667, 0.8333, 0.115], ["Ga", 0.0, 0.0, 0.115], ["Ga", 0.1667, 0.3333, 0.115], ["Ga", 0.3333, 0.6667, 0.115], ["Ga", 0.3333, 0.1667, 0.115], ["Ga", 0.5, 0.5, 0.115], ["Ga", 0.6667, 0.8333, 0.115], ["Ga", 0.5, 0.0, 0.115], ["Ga", 0.6667, 0.3333, 0.115], ["Ga", 0.8333, 0.6667, 0.115], ["Ga", 0.8333, 0.1667, 0.115], ["N", 0.1667, 0.6667, 0.1292], ["N", 0.3333, 1.0, 0.1292], ["N", 0.1667, 0.1667, 0.1292], ["N", 0.3333, 0.5, 0.1292], ["N", 0.5, 0.8333, 0.1292], ["N", 0.5, 0.3333, 0.1292], ["N", 0.6667, 0.6667, 0.1292], ["N", 0.8333, 1.0, 0.1292], ["N", 0.6667, 0.1667, 0.1292], ["N", 0.8333, 0.5, 0.1292], ["N", 0.0, 0.8333, 0.1292], ["N", 1.0, 0.3333, 0.1292], ["Ga", 0.1667, 0.6667, 0.1725], ["Ga", 0.3333, 1.0, 0.1725], ["Ga", 0.1667, 0.1667, 0.1725], ["Ga", 0.3333, 0.5, 0.1725], ["Ga", 0.5, 0.8333, 0.1725], ["Ga", 0.5, 0.3333, 0.1725], ["Ga", 0.6667, 0.6667, 0.1725], ["Ga", 0.8333, 1.0, 0.1725], ["Ga", 0.6667, 0.1667, 0.1725], ["Ga", 0.8333, 0.5, 0.1725], ["Ga", 0.0, 0.8333, 0.1725], ["Ga", 1.0, 0.3333, 0.1725], ["N", 0.0, 0.5, 0.1867], ["N", 0.1667, 0.8333, 0.1867], ["N", 0.0, 0.0, 0.1867], ["N", 0.1667, 0.3333, 0.1867], ["N", 0.3333, 0.6667, 0.1867], ["N", 0.3333, 0.1667, 0.1867], ["N", 0.5, 0.5, 0.1867], ["N", 0.6667, 0.8333, 0.1867], ["N", 0.5, 0.0, 0.1867], ["N", 0.6667, 0.3333, 0.1867], ["N", 0.8333, 0.6667, 0.1867], ["N", 0.8333, 0.1667, 0.1867], ["Ga", 0.0, 0.5, 0.2301], ["Ga", 0.1667, 0.8333, 0.2301], ["Ga", 0.0, 0.0, 0.2301], ["Ga", 0.1667, 0.3333, 0.2301], ["Ga", 0.3333, 0.6667, 0.2301], ["Ga", 0.3333, 0.1667, 0.2301], ["Ga", 0.5, 0.5, 0.2301], ["Ga", 0.6667, 0.8333, 0.2301], ["Ga", 0.5, 0.0, 0.2301], ["Ga", 0.6667, 0.3333, 0.2301], ["Ga", 0.8333, 0.6667, 0.2301], ["Ga", 0.8333, 0.1667, 0.2301], ["N", 0.1667, 0.6667, 0.2442], ["N", 0.3333, 1.0, 0.2442], ["N", 0.1667, 0.1667, 0.2442], ["N", 0.3333, 0.5, 0.2442], ["N", 0.5, 0.8333, 0.2442], ["N", 0.5, 0.3333, 0.2442], ["N", 0.6667, 0.6667, 0.2442], ["N", 0.8333, 1.0, 0.2442], ["N", 0.6667, 0.1667, 0.2442], ["N", 0.8333, 0.5, 0.2442], ["N", 0.0, 0.8333, 0.2442], ["N", 1.0, 0.3333, 0.2442], ["H", 0.3333, 1.0, 0.2668], ["H", 0.1667, 0.1667, 0.2668], ["H", 0.3333, 0.5, 0.2668], ["H", 0.5, 0.8333, 0.2668], ["H", 0.6667, 0.6667, 0.2668], ["H", 0.6667, 0.1667, 0.2668], ["H", 0.8333, 0.5, 0.2668], ["H", 0.0, 0.8333, 0.2668], ["H", 1.0, 0.3333, 0.2668], ["O", 0.0624, 0.9962, 0.9037], ["O", 0.4036, 0.1906, 0.8876], ["O", 0.2262, 0.5911, 0.8326], ["Dy", 0.666, 0.5875, 0.7612], ["Ta", 0.665, 0.8997, 0.7367], ["Ta", 0.1607, 0.687, 0.6818], ["O", 0.9119, 0.2628, 0.8203], ["O", 0.1567, 0.2533, 0.7952], ["Dy", 0.7012, 0.6262, 0.9267], ["Dy", 0.2224, 0.0026, 0.8691], ["Ta", 0.962, 0.1055, 0.6879], ["O", 0.9264, 0.9229, 0.7118], ["O", 0.9769, 0.4805, 0.9587], ["O", 0.6941, 0.5153, 0.8837], ["O", 0.804, 0.6404, 0.6598], ["O", 0.2632, 0.3498, 0.9047], ["O", 0.9907, 0.4998, 0.8786], ["O", 0.3134, 0.6641, 0.664], ["O", 0.2925, 0.8087, 0.7841], ["Ta", 0.0211, 0.8542, 0.7311], ["Ta", 0.3344, 0.4468, 0.7988], ["O", 0.9948, 0.7396, 0.8459], ["O", 0.1046, 0.0379, 0.8328], ["Dy", 0.9579, 0.8253, 0.8037], ["Dy", 0.8321, 0.2509, 0.8685], ["Dy", 0.4971, 0.1959, 0.683], ["O", 0.8542, 0.1509, 0.6629], ["O", 0.4963, 0.577, 0.9057], ["O", 0.8512, 0.9637, 0.8169], ["O", 0.8492, 0.1692, 0.9606], ["O", 0.5097, 0.5145, 0.9591], ["O", 0.4821, 0.8663, 0.9001], ["Ta", 0.6367, 0.8577, 0.8884], ["Ta", 0.8256, 0.522, 0.6857], ["Dy", 0.3163, 0.7912, 0.9331], ["O", 0.2259, 0.7159, 0.7195], ["O", 0.9721, 0.2971, 0.9103], ["O", 0.1295, 0.2047, 0.7139], ["Ta", 0.2959, 0.3344, 0.6897], ["Dy", 0.4945, 0.1603, 0.9302], ["O", 0.4757, 0.9841, 0.9578], ["O", 0.0307, 0.9988, 0.9591], ["O", 0.1528, 0.8173, 0.9614], ["O", 0.6201, 0.6995, 0.7207], ["O", 0.338, 0.5042, 0.7091], ["O", 0.9864, 0.5419, 0.7953], ["O", 0.6242, 0.7449, 0.855], ["O", 0.871, 0.3885, 0.7086], ["O", 0.255, 0.5833, 0.9126], ["Ta", 0.6535, 0.7954, 0.8135], ["O", 0.6837, 0.3145, 0.9596], ["O", 0.4998, 0.8344, 0.7107], ["O", 0.9895, 0.6897, 0.7036], ["O", 0.9248, 0.6985, 0.9069], ["O", 0.2254, 0.5065, 0.7745], ["O", 0.3325, 0.2171, 0.66], ["Ta", 0.4715, 0.0074, 0.8048], ["O", 0.428, 0.3817, 0.7763], ["O", 0.6356, 0.1803, 0.814], ["O", 0.7208, 0.8313, 0.7696], ["O", 0.3533, 0.1809, 0.9578], ["Ta", 0.489, 0.671, 0.6892], ["O", 0.8983, 0.712, 0.7586], ["O", 0.2064, 0.8793, 0.9087], ["Dy", 0.0709, 0.1744, 0.9266], ["O", 0.7162, 0.262, 0.9072], ["O", 0.9933, 0.002, 0.6601], ["O", 0.6896, 0.3586, 0.6613], ["Ta", 0.7364, 0.3169, 0.7379], ["O", 0.3993, 0.076, 0.7745], ["O", 0.3414, 0.4203, 0.8402], ["O", 0.8675, 0.7187, 0.9602], ["O", 0.2196, 0.9725, 0.7234], ["O", 0.5742, 0.9627, 0.7618], ["Ta", 0.8863, 0.5846, 0.8693], ["O", 0.1957, 0.3518, 0.9598], ["O", 0.5535, 0.8935, 0.8173], ["O", 0.0709, 0.9721, 0.7672], ["O", 0.7554, 0.0338, 0.8754], ["O", 0.4889, 0.6332, 0.796], ["O", 0.737, 0.6736, 0.809], ["O", 0.4593, 0.4997, 0.6639], ["Ta", 0.8113, 0.3477, 0.8023], ["O", 0.3616, 0.6538, 0.9626], ["O", 0.6992, 0.4722, 0.7186], ["O", 0.4844, 0.0255, 0.662], ["Dy", 0.1746, 0.4586, 0.8733], ["O", 0.577, 0.1592, 0.7246], ["Ta", 0.3467, 0.5039, 0.9352], ["Ta", 0.018, 0.1436, 0.824], ["Dy", 0.3823, 0.9214, 0.7369], ["O", 0.8057, 0.0555, 0.718], ["O", 0.83, 0.2653, 0.7653], ["Dy", 0.4642, 0.4015, 0.8755], ["O", 0.3948, 0.28, 0.7157], ["O", 0.1883, 0.8405, 0.661], ["O", 0.7958, 0.4245, 0.8405], ["O", 0.731, 0.8324, 0.9196], ["O", 0.1335, 0.2946, 0.6635], ["O", 0.7119, 0.4078, 0.7739], ["O", 0.615, 0.783, 0.6602], ["Dy", 0.2691, 0.162, 0.7556], ["Ta", 0.1801, 0.6219, 0.7957], ["O", 0.3595, 0.9837, 0.8361], ["Ta", 0.0438, 0.8567, 0.9325], ["Ta", 0.8509, 0.315, 0.939], ["O", 0.998, 0.5315, 0.6616], ["O", 0.0466, 0.2291, 0.8609]]}, "structure_after_r2scan": {"lattice_angstrom": [[9.567, 5.524, 0.0], [-9.567, 5.524, 0.0], [0.0, 0.0, 45.156]], "sites_fractional": [["Ga", 0.9958, 0.5013, 0.6198], ["Ga", 0.1665, 0.8383, 0.6202], ["Ga", 0.9943, 0.9986, 0.6202], ["Ga", 0.1569, 0.328, 0.6222], ["Ga", 0.3301, 0.667, 0.6213], ["Ga", 0.3264, 0.1706, 0.6201], ["Ga", 0.495, 0.4996, 0.6228], ["Ga", 0.6587, 0.8292, 0.6211], ["Ga", 0.4947, 0.0018, 0.6231], ["Ga", 0.6685, 0.3364, 0.6196], ["Ga", 0.8268, 0.6664, 0.62], ["Ga", 0.8294, 0.1634, 0.6228], ["N", 0.1645, 0.6681, 0.607], ["N", 0.3297, 0.005, 0.6066], ["N", 0.1592, 0.166, 0.6061], ["N", 0.3262, 0.4972, 0.6082], ["N", 0.4939, 0.8347, 0.6075], ["N", 0.4996, 0.3363, 0.6073], ["N", 0.6594, 0.6636, 0.6066], ["N", 0.8255, 0.9957, 0.6071], ["N", 0.6659, 0.1669, 0.6077], ["N", 0.8325, 0.5025, 0.6058], ["N", 0.9964, 0.8323, 0.6073], ["N", 0.9945, 0.3333, 0.6078], ["Ga", 0.1669, 0.6669, 0.5638], ["Ga", 0.3336, 0.001, 0.5639], ["Ga", 0.1659, 0.1668, 0.5635], ["Ga", 0.3324, 0.4994, 0.5646], ["Ga", 0.4992, 0.834, 0.5643], ["Ga", 0.5002, 0.3344, 0.5641], ["Ga", 0.6652, 0.666, 0.5638], ["Ga", 0.8319, 0.9994, 0.5641], ["Ga", 0.6668, 0.1661, 0.5645], ["Ga", 0.8333, 0.5003, 0.5632], ["Ga", 0.9997, 0.8333, 0.5639], ["Ga", 0.9993, 0.3328, 0.5643], ["N", 0.0, 0.5, 0.5497], ["N", 0.1667, 0.8333, 0.5497], ["N", 0.0, 0.0, 0.5497], ["N", 0.1667, 0.3333, 0.5497], ["N", 0.3333, 0.6667, 0.5497], ["N", 0.3333, 0.1667, 0.5497], ["N", 0.5, 0.5, 0.5497], ["N", 0.6667, 0.8333, 0.5497], ["N", 0.5, 0.0, 0.5497], ["N", 0.6667, 0.3333, 0.5497], ["N", 0.8333, 0.6667, 0.5497], ["N", 0.8333, 0.1667, 0.5497], ["Ga", 0.0, 0.5, 0.5063], ["Ga", 0.1667, 0.8333, 0.5063], ["Ga", 0.0, 0.0, 0.5063], ["Ga", 0.1667, 0.3333, 0.5063], ["Ga", 0.3333, 0.6667, 0.5063], ["Ga", 0.3333, 0.1667, 0.5063], ["Ga", 0.5, 0.5, 0.5063], ["Ga", 0.6667, 0.8333, 0.5063], ["Ga", 0.5, 0.0, 0.5063], ["Ga", 0.6667, 0.3333, 0.5063], ["Ga", 0.8333, 0.6667, 0.5063], ["Ga", 0.8333, 0.1667, 0.5063], ["N", 0.1667, 0.6667, 0.4921], ["N", 0.3333, 1.0, 0.4921], ["N", 0.1667, 0.1667, 0.4921], ["N", 0.3333, 0.5, 0.4921], ["N", 0.5, 0.8333, 0.4921], ["N", 0.5, 0.3333, 0.4921], ["N", 0.6667, 0.6667, 0.4921], ["N", 0.8333, 1.0, 0.4921], ["N", 0.6667, 0.1667, 0.4921], ["N", 0.8333, 0.5, 0.4921], ["N", 0.0, 0.8333, 0.4921], ["N", 1.0, 0.3333, 0.4921], ["Ga", 0.1667, 0.6667, 0.4488], ["Ga", 0.3333, 1.0, 0.4488], ["Ga", 0.1667, 0.1667, 0.4488], ["Ga", 0.3333, 0.5, 0.4488], ["Ga", 0.5, 0.8333, 0.4488], ["Ga", 0.5, 0.3333, 0.4488], ["Ga", 0.6667, 0.6667, 0.4488], ["Ga", 0.8333, 1.0, 0.4488], ["Ga", 0.6667, 0.1667, 0.4488], ["Ga", 0.8333, 0.5, 0.4488], ["Ga", 0.0, 0.8333, 0.4488], ["Ga", 1.0, 0.3333, 0.4488], ["N", 0.0, 0.5, 0.4346], ["N", 0.1667, 0.8333, 0.4346], ["N", 0.0, 0.0, 0.4346], ["N", 0.1667, 0.3333, 0.4346], ["N", 0.3333, 0.6667, 0.4346], ["N", 0.3333, 0.1667, 0.4346], ["N", 0.5, 0.5, 0.4346], ["N", 0.6667, 0.8333, 0.4346], ["N", 0.5, 0.0, 0.4346], ["N", 0.6667, 0.3333, 0.4346], ["N", 0.8333, 0.6667, 0.4346], ["N", 0.8333, 0.1667, 0.4346], ["Ga", 0.0, 0.5, 0.3913], ["Ga", 0.1667, 0.8333, 0.3913], ["Ga", 0.0, 0.0, 0.3913], ["Ga", 0.1667, 0.3333, 0.3913], ["Ga", 0.3333, 0.6667, 0.3913], ["Ga", 0.3333, 0.1667, 0.3913], ["Ga", 0.5, 0.5, 0.3913], ["Ga", 0.6667, 0.8333, 0.3913], ["Ga", 0.5, 0.0, 0.3913], ["Ga", 0.6667, 0.3333, 0.3913], ["Ga", 0.8333, 0.6667, 0.3913], ["Ga", 0.8333, 0.1667, 0.3913], ["N", 0.1667, 0.6667, 0.3771], ["N", 0.3333, 1.0, 0.3771], ["N", 0.1667, 0.1667, 0.3771], ["N", 0.3333, 0.5, 0.3771], ["N", 0.5, 0.8333, 0.3771], ["N", 0.5, 0.3333, 0.3771], ["N", 0.6667, 0.6667, 0.3771], ["N", 0.8333, 1.0, 0.3771], ["N", 0.6667, 0.1667, 0.3771], ["N", 0.8333, 0.5, 0.3771], ["N", 0.0, 0.8333, 0.3771], ["N", 1.0, 0.3333, 0.3771], ["H", 0.3333, 1.0, 0.3545], ["H", 0.1667, 0.1667, 0.3545], ["H", 0.3333, 0.5, 0.3545], ["H", 0.5, 0.8333, 0.3545], ["H", 0.6667, 0.6667, 0.3545], ["H", 0.6667, 0.1667, 0.3545], ["H", 0.8333, 0.5, 0.3545], ["H", 0.0, 0.8333, 0.3545], ["H", 1.0, 0.3333, 0.3545], ["Ga", 0.0029, 0.5006, 0.9994], ["Ga", 0.1706, 0.8342, 0.0014], ["Ga", 0.0093, 0.9982, 0.9992], ["Ga", 0.1727, 0.3343, 0.0003], ["Ga", 0.3388, 0.6621, 0.0021], ["Ga", 0.3379, 0.168, 0.9969], ["Ga", 0.5033, 0.4977, 0.9999], ["Ga", 0.6697, 0.8329, 0.0066], ["Ga", 0.4995, 0.0001, 0.9979], ["Ga", 0.6709, 0.3331, 0.9996], ["Ga", 0.845, 0.6738, 0.9995], ["Ga", 0.8366, 0.1655, 0.0018], ["N", 0.1711, 0.6648, 0.0139], ["N", 0.3366, 0.0016, 0.0141], ["N", 0.1712, 0.1672, 0.0137], ["N", 0.3387, 0.4973, 0.0156], ["N", 0.5036, 0.8354, 0.0144], ["N", 0.5054, 0.3337, 0.0138], ["N", 0.672, 0.6666, 0.0138], ["N", 0.8399, 0.9989, 0.0137], ["N", 0.6681, 0.1636, 0.0141], ["N", 0.837, 0.5027, 0.0137], ["N", 0.0062, 0.8354, 0.0157], ["N", 0.0046, 0.3342, 0.0142], ["Ga", 0.1664, 0.6662, 0.0574], ["Ga", 0.3339, 0.0012, 0.0569], ["Ga", 0.1682, 0.1669, 0.0568], ["Ga", 0.3338, 0.4988, 0.058], ["Ga", 0.4991, 0.8346, 0.0581], ["Ga", 0.5001, 0.3325, 0.0568], ["Ga", 0.6672, 0.6645, 0.0579], ["Ga", 0.8362, 0.0013, 0.058], ["Ga", 0.6657, 0.1661, 0.0571], ["Ga", 0.8335, 0.5001, 0.057], ["Ga", 0.0008, 0.8338, 0.0579], ["Ga", 0.0016, 0.3344, 0.0574], ["N", 0.0, 0.5, 0.0717], ["N", 0.1667, 0.8333, 0.0717], ["N", 0.0, 0.0, 0.0717], ["N", 0.1667, 0.3333, 0.0717], ["N", 0.3333, 0.6667, 0.0717], ["N", 0.3333, 0.1667, 0.0717], ["N", 0.5, 0.5, 0.0717], ["N", 0.6667, 0.8333, 0.0717], ["N", 0.5, 0.0, 0.0717], ["N", 0.6667, 0.3333, 0.0717], ["N", 0.8333, 0.6667, 0.0717], ["N", 0.8333, 0.1667, 0.0717], ["Ga", 0.0, 0.5, 0.115], ["Ga", 0.1667, 0.8333, 0.115], ["Ga", 0.0, 0.0, 0.115], ["Ga", 0.1667, 0.3333, 0.115], ["Ga", 0.3333, 0.6667, 0.115], ["Ga", 0.3333, 0.1667, 0.115], ["Ga", 0.5, 0.5, 0.115], ["Ga", 0.6667, 0.8333, 0.115], ["Ga", 0.5, 0.0, 0.115], ["Ga", 0.6667, 0.3333, 0.115], ["Ga", 0.8333, 0.6667, 0.115], ["Ga", 0.8333, 0.1667, 0.115], ["N", 0.1667, 0.6667, 0.1292], ["N", 0.3333, 1.0, 0.1292], ["N", 0.1667, 0.1667, 0.1292], ["N", 0.3333, 0.5, 0.1292], ["N", 0.5, 0.8333, 0.1292], ["N", 0.5, 0.3333, 0.1292], ["N", 0.6667, 0.6667, 0.1292], ["N", 0.8333, 1.0, 0.1292], ["N", 0.6667, 0.1667, 0.1292], ["N", 0.8333, 0.5, 0.1292], ["N", 0.0, 0.8333, 0.1292], ["N", 1.0, 0.3333, 0.1292], ["Ga", 0.1667, 0.6667, 0.1725], ["Ga", 0.3333, 1.0, 0.1725], ["Ga", 0.1667, 0.1667, 0.1725], ["Ga", 0.3333, 0.5, 0.1725], ["Ga", 0.5, 0.8333, 0.1725], ["Ga", 0.5, 0.3333, 0.1725], ["Ga", 0.6667, 0.6667, 0.1725], ["Ga", 0.8333, 1.0, 0.1725], ["Ga", 0.6667, 0.1667, 0.1725], ["Ga", 0.8333, 0.5, 0.1725], ["Ga", 0.0, 0.8333, 0.1725], ["Ga", 1.0, 0.3333, 0.1725], ["N", 0.0, 0.5, 0.1867], ["N", 0.1667, 0.8333, 0.1867], ["N", 0.0, 0.0, 0.1867], ["N", 0.1667, 0.3333, 0.1867], ["N", 0.3333, 0.6667, 0.1867], ["N", 0.3333, 0.1667, 0.1867], ["N", 0.5, 0.5, 0.1867], ["N", 0.6667, 0.8333, 0.1867], ["N", 0.5, 0.0, 0.1867], ["N", 0.6667, 0.3333, 0.1867], ["N", 0.8333, 0.6667, 0.1867], ["N", 0.8333, 0.1667, 0.1867], ["Ga", 0.0, 0.5, 0.2301], ["Ga", 0.1667, 0.8333, 0.2301], ["Ga", 0.0, 0.0, 0.2301], ["Ga", 0.1667, 0.3333, 0.2301], ["Ga", 0.3333, 0.6667, 0.2301], ["Ga", 0.3333, 0.1667, 0.2301], ["Ga", 0.5, 0.5, 0.2301], ["Ga", 0.6667, 0.8333, 0.2301], ["Ga", 0.5, 0.0, 0.2301], ["Ga", 0.6667, 0.3333, 0.2301], ["Ga", 0.8333, 0.6667, 0.2301], ["Ga", 0.8333, 0.1667, 0.2301], ["N", 0.1667, 0.6667, 0.2442], ["N", 0.3333, 1.0, 0.2442], ["N", 0.1667, 0.1667, 0.2442], ["N", 0.3333, 0.5, 0.2442], ["N", 0.5, 0.8333, 0.2442], ["N", 0.5, 0.3333, 0.2442], ["N", 0.6667, 0.6667, 0.2442], ["N", 0.8333, 1.0, 0.2442], ["N", 0.6667, 0.1667, 0.2442], ["N", 0.8333, 0.5, 0.2442], ["N", 0.0, 0.8333, 0.2442], ["N", 1.0, 0.3333, 0.2442], ["H", 0.3333, 1.0, 0.2668], ["H", 0.1667, 0.1667, 0.2668], ["H", 0.3333, 0.5, 0.2668], ["H", 0.5, 0.8333, 0.2668], ["H", 0.6667, 0.6667, 0.2668], ["H", 0.6667, 0.1667, 0.2668], ["H", 0.8333, 0.5, 0.2668], ["H", 0.0, 0.8333, 0.2668], ["H", 1.0, 0.3333, 0.2668], ["O", 0.065, 0.9917, 0.9036], ["O", 0.4038, 0.1827, 0.8878], ["O", 0.2252, 0.5712, 0.8286], ["Dy", 0.6595, 0.5812, 0.7619], ["Ta", 0.6622, 0.8952, 0.7363], ["Ta", 0.1574, 0.6824, 0.6817], ["O", 0.8968, 0.2419, 0.82], ["O", 0.1496, 0.2469, 0.7961], ["Dy", 0.7019, 0.6156, 0.9266], ["Dy", 0.2231, 0.9974, 0.8692], ["Ta", 0.9557, 0.1018, 0.688], ["O", 0.9144, 0.9148, 0.7122], ["O", 0.9807, 0.4794, 0.9587], ["O", 0.6944, 0.5074, 0.8837], ["O", 0.8022, 0.6384, 0.6599], ["O", 0.2662, 0.3459, 0.9045], ["O", 0.9972, 0.4958, 0.8775], ["O", 0.3103, 0.6616, 0.6636], ["O", 0.2881, 0.7984, 0.7825], ["Ta", 0.0139, 0.8496, 0.7314], ["Ta", 0.3291, 0.4413, 0.799], ["O", 0.9903, 0.7279, 0.845], ["O", 0.098, 0.0296, 0.8339], ["Dy", 0.9537, 0.821, 0.804], ["Dy", 0.8395, 0.2479, 0.8689], ["Dy", 0.4971, 0.1968, 0.6826], ["O", 0.8508, 0.1488, 0.6627], ["O", 0.4987, 0.5707, 0.9054], ["O", 0.8475, 0.9551, 0.8164], ["O", 0.8474, 0.1655, 0.9607], ["O", 0.5113, 0.5133, 0.9592], ["O", 0.4909, 0.8682, 0.9008], ["Ta", 0.6432, 0.8548, 0.8891], ["Ta", 0.8225, 0.5194, 0.6859], ["Dy", 0.3197, 0.789, 0.9324], ["O", 0.222, 0.7099, 0.7195], ["O", 0.9764, 0.2958, 0.9108], ["O", 0.1237, 0.2002, 0.7133], ["Ta", 0.2909, 0.3306, 0.6892], ["Dy", 0.4999, 0.158, 0.9299], ["O", 0.4769, 0.9813, 0.9577], ["O", 0.0319, 0.996, 0.9588], ["O", 0.1577, 0.8185, 0.961], ["O", 0.6142, 0.6936, 0.7208], ["O", 0.332, 0.5009, 0.7082], ["O", 0.9814, 0.5246, 0.7943], ["O", 0.6241, 0.7442, 0.8552], ["O", 0.8641, 0.3825, 0.7085], ["O", 0.2621, 0.5828, 0.9116], ["Ta", 0.6504, 0.7898, 0.8132], ["O", 0.6864, 0.3171, 0.9591], ["O", 0.499, 0.8322, 0.7101], ["O", 0.9856, 0.6848, 0.704], ["O", 0.925, 0.6909, 0.9064], ["O", 0.2245, 0.4965, 0.7716], ["O", 0.3303, 0.2145, 0.6598], ["Ta", 0.4628, 0.9958, 0.8039], ["O", 0.4207, 0.3739, 0.7765], ["O", 0.6237, 0.1711, 0.8131], ["O", 0.713, 0.8232, 0.7697], ["O", 0.3582, 0.1799, 0.9575], ["Ta", 0.4859, 0.6671, 0.6891], ["O", 0.8932, 0.7069, 0.759], ["O", 0.2029, 0.8677, 0.9077], ["Dy", 0.0739, 0.1709, 0.926], ["O", 0.7212, 0.2596, 0.9072], ["O", 0.9895, 0.9991, 0.6605], ["O", 0.6875, 0.3574, 0.6608], ["Ta", 0.7297, 0.3117, 0.7378], ["O", 0.3908, 0.0665, 0.7738], ["O", 0.3418, 0.413, 0.8405], ["O", 0.8701, 0.714, 0.9599], ["O", 0.2115, 0.9657, 0.7233], ["O", 0.5689, 0.9567, 0.7613], ["Ta", 0.8865, 0.5756, 0.869], ["O", 0.1977, 0.3477, 0.9595], ["O", 0.5471, 0.8849, 0.8167], ["O", 0.0651, 0.9681, 0.7671], ["O", 0.7671, 0.0303, 0.8766], ["O", 0.4854, 0.6257, 0.796], ["O", 0.7331, 0.667, 0.8091], ["O", 0.4574, 0.4965, 0.6637], ["Ta", 0.802, 0.3349, 0.8022], ["O", 0.361, 0.65, 0.9624], ["O", 0.6955, 0.4688, 0.7188], ["O", 0.482, 0.0246, 0.6618], ["Dy", 0.1827, 0.4577, 0.8722], ["O", 0.5697, 0.1548, 0.7245], ["Ta", 0.349, 0.5006, 0.9349], ["Ta", 0.0129, 0.1367, 0.8246], ["Dy", 0.3787, 0.9171, 0.736], ["O", 0.8013, 0.0553, 0.718], ["O", 0.8227, 0.2574, 0.7649], ["Dy", 0.4648, 0.3937, 0.8754], ["O", 0.3876, 0.2738, 0.7155], ["O", 0.1856, 0.8365, 0.6612], ["O", 0.7946, 0.4131, 0.8411], ["O", 0.7357, 0.8231, 0.9198], ["O", 0.1313, 0.2945, 0.663], ["O", 0.7059, 0.401, 0.7743], ["O", 0.6121, 0.7799, 0.66], ["Dy", 0.2653, 0.1561, 0.7551], ["Ta", 0.1752, 0.6088, 0.7927], ["O", 0.3492, 0.9697, 0.8351], ["Ta", 0.0431, 0.8501, 0.9321], ["Ta", 0.8551, 0.3135, 0.9391], ["O", 0.9942, 0.5281, 0.6616], ["O", 0.0474, 0.2306, 0.8609]]}, "definitions": "The barrier for holes is the channel's valence edge less the insulator's, and that for electrons is the insulator's conduction edge less the channel's. By our own rule, the glass's valence edge passes over one filled level for every 20 anions, which in oxides usually puts it 0.2 to 0.7 eV under the highest, and with nitrogen can put it further. Its conduction edge passes over up to as many empty levels that are spread over fewer than ten atoms.", "run_times": ["r²SCAN and HSE06 on the channel's crystal in our DFT code (4 atoms): 11 s on 16 vCPUs (Intel Xeon).", "melt, quench and vibrations of the glass with PET-MAD, 6 runs (93 atoms): 1,343 to 2,155 s each on 4 vCPUs (AMD EPYC).", "r²SCAN relaxation of the glass in our DFT code, 6 runs (93 atoms): 147 to 464 s each on 16 vCPUs (AMD EPYC, Intel Xeon).", "levels of the glass in our DFT code, once with HSE06 and twice with dielectric-dependent PBE0, 6 runs (93 atoms): 203 to 456 s each on 16 vCPUs (AMD EPYC, Intel Xeon).", "melt and quench of the insulator on the channel with PET-MAD, 10 runs (276 atoms): 1,276 to 2,530 s each on 16 vCPUs (AMD EPYC).", "r²SCAN relaxation of the stack in our DFT code, 10 runs (366 atoms): 331 to 1,063 s each on 16 vCPUs (AMD EPYC, Intel Xeon)."]}